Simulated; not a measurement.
{"formula": "MgInGaS4", "space_group": "Imma", "property": "Bader charges", "method": {"name": "r²SCAN, with Bader's analysis of the density", "program": "our DFT code", "known_error": "In our tests on over 100 crystals, our DFT code's and VASP's mean charges of an element differed by 0.01 e in the median, and by about 0.3 e at most, in perchlorates, where our DFT code's match a calculation with all the electrons."}, "notes": ["Sites are numbered by element in the order of the structure's list, and are given only where an element's atoms differ by 0.05 e or more.", "A Bader charge is not an oxidation state: in a salt it's usually smaller, and in an alloy it also counts how the atoms share the space.", "Our own script averages the atoms' charges, and gives any maximum of the density on a bond between two like atoms of a non-metal or metalloid to those atoms.", "The remaining notes are on the crystal's structure and ground state.", "The gap in r²SCAN is typically 20 to 30% too narrow, by our tests."], "values": {"mean_charges_e": {"Mg": 1.7, "In": 1.47, "Ga": 1.36, "S": -1.13}, "charges_of_unlike_sites_e": {"S1": -1.19, "S2": -1.08}, "mean_basin_volumes_Å3": {"Mg": 5.6, "In": 14.6, "Ga": 13.2, "S": 27.6}}, "structure": {"cell": {"a": 7.375, "b": 7.459, "c": 10.457}, "sites": [["Mg", "4c", 0.25, 0.25, 0.25], ["In", "4a", 0, 0, 0], ["Ga", "4e", 0, 0.25, 0.6342], ["S", "8h", 0, 0.0101, 0.2484], ["S", "8i", 0.2492, 0.25, 0.0039]], "relaxed_in": "r²SCAN", "starting_structure": "a calculated one from the Alexandria database"}, "ground_state": {"method": "r²SCAN", "program": "our DFT code", "energy_above_hull_meV_per_atom": 36, "magnetic_order": "none"}, "run_times": {"this_property": ["Our DFT code, r²SCAN single point with Bader charges (14 atoms, 5×5×5 k-mesh): 10 s on 4 vCPUs (AMD EPYC)."]}}